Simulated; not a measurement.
{"property": "binding energies and charge levels of a defect pair", "host": "cubic BN", "formula": "BN", "space_group": "F-43m", "defect": "C on a site of N next to S on a site of N", "symbol": "C_N–S_N", "method": "The defects' values and the gaps are calculated by DFT, and not measured. The main ones are the hybrid HSE06's, with PBE0's and r²SCAN's beside them where those were obtained. The program is the DFT code, a plane-wave PAW code, at 420 eV, with one mean-value k-point in each supercell. In every functional the cell is held at r²SCAN's lattice, and the host's sites and the distances between them are r²SCAN's. At each charge r²SCAN relaxed many starts in the small cell (sites, bonds made or broken, spins and random moves), and the best of those in the main cell. HSE06 then relaxed the best few at the charges that might be stable, with further starts where a carrier might settle on one atom. PBE0, whose gap is wider, relaxed HSE06's lowest states again. Charged cells have Kumagai and Oba's correction (Phys. Rev. B 89, 195205), by our own code, with the static permittivity. Band edges are the perfect crystal's in the same functional, a hybrid's from a coarse mesh plus r²SCAN's change to a fine one, and they aren't shifted to the measured gap. As a check of the size, r²SCAN's lowest structures were relaxed again in the large cell. There is no spin–orbit coupling, dispersion term or vibrational energy. Each run's spin is collinear and fixed. Open shells with no net spin were tried only on dangling bonds in a covalent crystal, or where some moments had turned over by themselves. Holes on separate anions were mostly tried only with parallel spins, so their net spin is undecided.", "known_error": "Against 60 measured levels of pairs, most of them in Si and none a deep one in an oxide, this method's HSE06 missed by 0.09 eV on average and by at most 0.42, so close levels or spins may be in the wrong order, and 14 of the 60 came out metastable or at or beyond a band's edge. Against 18 measured binding energies HSE06 missed by 0.21 eV on average and by at most 0.74, nearly always binding too strongly. Other functionals' values weren't checked against measurements. Levels in wide-gap oxides and nitrides are probably less sure, since they move with the share of exact exchange. The large cell moved about 95% of r²SCAN's levels and bindings by 0.09 eV or less, though it tends to move a layered host's further. Searching 61 defects again, with three times the random moves, found a lower state in HSE06 for 5 of them, by 0.2 to 0.5 eV, and at 7 of 183 stable charges.", "definitions": "The two parts are nearest neighbours of their kinds of site, and an interstitial lies beside its partner or on an atom beside it. A binding energy is the separate parts' energy less the pair's, so it's positive where they attract. At a fixed charge the parts share it in the cheapest way that their counted states allow, which may leave a hole (h⁺) or an electron (e⁻) to the crystal. At a given Fermi level each has its own stable charge, and electrons come and go at that level. A neutral defect is the lowest of its neutral state and its charged ones with their carriers given to the crystal, at the band's edge or self-trapped. Each charge has the lowest sites, shape and spin that were found for it, so a level may join states on unlike sites. Levels are thermodynamic. Stable charges, structures and unlabelled values are HSE06's. A level at or just beyond an edge is of a localised state, and may lie inside the real gap, above all where HSE06's is too narrow. Another functional's values are for the same charges, from its own valence band, and may lie outside its own gap. They're left out where no such state was obtained in it, or its lowest isn't counted. A state isn't counted if a carrier has over 30% of its weight spread on the far half of the atoms, so shallow, hydrogen-like levels are missing, and such a donor or acceptor shows as charged across the gap. Nor is one in which the host breaks down at an extreme charge, by joining its anions with more holes than the parts bring or by further atoms leaving their sites, though most that have a milder charge's shape do count, as do most pairs with v_O at +2. Such states weren't searched in full. A state's energy is its cell's less the perfect cell's, with its electrons exchanged at the valence band's top and no reservoir for its atoms. Its nearest atoms are in Å from its middle. An atom's moment is the spin in its share of the cell, which can be a neighbour's dangling bond's. A small v is a vacancy.", "notes_with_values_in_HSE06_unless_they_name_another_method": [], "band_gap_eV": {"HSE06": 5.79, "PBE0": 6.56, "r2SCAN": 5.0}, "binding_energies": {"at_fixed_charge": [{"reaction": "C_N(0) + S_N(+1) → C_N–S_N(+1)", "binding_eV": {"HSE06": 0.49, "PBE0": 0.48, "r2SCAN": 0.5, "r2SCAN_in_the_large_cell": 0.49}}, {"reaction": "C_N(-1) + S_N(+1) → C_N–S_N(0)", "binding_eV": {"HSE06": 0.92, "PBE0": 0.92, "r2SCAN": 0.9, "r2SCAN_in_the_large_cell": 0.9}}], "by_fermi_level_in_HSE06": [{"fermi_level": "the valence band's top", "reaction": "C_N(+1) + S_N(+1) + e⁻ → C_N–S_N(+1)", "binding_eV": {"HSE06": 0.18}}, {"fermi_level": "mid-gap", "reaction": "C_N(-1) + S_N(+1) → C_N–S_N(0)", "binding_eV": {"HSE06": 0.92}}, {"fermi_level": "the conduction band's bottom", "reaction": "C_N(-1) + S_N(+1) → C_N–S_N(0)", "binding_eV": {"HSE06": 0.92}}], "between_neutral_defects_in_HSE06": {"binding_eV": {"HSE06": 5.71}, "with_their_carriers_in_the_crystal": ["S_N(+1)"]}, "further_apart_in_r2SCAN": {"charge": 0, "about": "Some pairings beyond nearest neighbours, on the nearest pair's kinds of site, each relaxed once at its spin, with no search. A negative energy means that it's bound more strongly.", "pairings": [{"sites_apart_Å": 3.61, "energy_above_the_nearest_pair_eV": {"r2SCAN": 0.28}}]}}, "stable_charges_in_HSE06": [1, 0], "charge_transition_levels": [{"transition": "(+1/0)", "above_valence_band_eV": {"HSE06": 0.57, "PBE0": 0.93, "r2SCAN": 0.18, "r2SCAN_in_the_large_cell": 0.17}, "below_conduction_band_in_HSE06_eV": 5.22}], "parts_alone": {"C_N": {"stable_charges_in_HSE06": [1, 0, -1], "charge_transition_levels": [{"transition": "(+1/0)", "above_valence_band_eV": {"HSE06": 0.31, "PBE0": 0.67, "r2SCAN": -0.09, "r2SCAN_in_the_large_cell": -0.11}, "below_conduction_band_in_HSE06_eV": 5.48}, {"transition": "(0/-1)", "above_valence_band_eV": {"HSE06": 1.0, "PBE0": 1.36, "r2SCAN": 0.59, "r2SCAN_in_the_large_cell": 0.58}, "below_conduction_band_in_HSE06_eV": 4.79}]}, "S_N": {"stable_charges_in_HSE06": [1], "charge_transition_levels": [], "levels_at_or_just_beyond_an_edge_in_HSE06": [{"transition": "(+1/-1)", "above_valence_band_eV": {"HSE06": 5.89, "PBE0": 6.27, "r2SCAN": 5.27, "r2SCAN_in_the_large_cell": 5.28}, "below_conduction_band_in_HSE06_eV": -0.09, "below_conduction_band_in_PBE0_eV": 0.29}]}}, "states": [{"method": "HSE06", "charge": 2, "stable_for_fermi_levels_eV": null, "net_spin_μB": 0, "structure": "One C lies on a 4-fold site of N, with 3 B at 1.54 to 1.58 Å. One S lies on a 4-fold site of N, with 4 B at 1.80 to 1.86 Å and 1 C at 2.29 Å. Those two atoms are 2.29 Å apart.", "energy_eV": {"HSE06": -378.226}, "of_which_Kumagai_Oba_correction_eV": 1.119}, {"method": "HSE06", "charge": 1, "stable_for_fermi_levels_eV": [0.0, 0.57], "net_spin_μB": 1, "structure": "One S lies on a 4-fold site of N, with 4 B at 1.79 to 1.81 Å. One C lies on a 4-fold site of N, with 4 B at 1.57 to 1.71 Å. Those two atoms are 2.49 Å apart. Its largest moments, in μB, are 0.37 on C and 0.13 on B.", "energy_eV": {"HSE06": -378.363}, "of_which_Kumagai_Oba_correction_eV": 0.326, "nearest_atoms": ["S -0.03 -0.88 -0.88", "C 0.03 0.88 0.88", "B 0.90 -0.02 1.83", "B 0.90 1.83 -0.02", "B -1.13 0.13 0.13", "B -1.01 1.84 1.84", "B 1.01 -1.94 0.13", "B 1.01 0.13 -1.94", "B -1.06 -1.93 -1.93"]}, {"method": "HSE06", "charge": 0, "stable_for_fermi_levels_eV": [0.57, 5.79], "net_spin_μB": 0, "structure": "One S lies on a 4-fold site of N, with 4 B at 1.78 to 1.79 Å. One C lies on a 4-fold site of N, with 4 B at 1.54 to 1.57 Å. Those two atoms are 2.58 Å apart.", "energy_eV": {"HSE06": -377.788}, "of_which_Kumagai_Oba_correction_eV": 0, "nearest_atoms": ["S 0.00 -0.91 -0.91", "C 0.00 0.91 0.91", "B -1.04 0.11 0.11", "B -0.90 1.81 1.81", "B 0.90 -0.01 1.80", "B 0.90 1.80 -0.01", "B -1.01 -1.95 -1.95", "B 1.04 0.11 -1.94", "B 1.04 -1.94 0.11"]}, {"method": "HSE06", "charge": -2, "stable_for_fermi_levels_eV": null, "net_spin_μB": 0, "structure": "One C lies on a 4-fold site of N, with 4 B at 1.54 to 1.56 Å. One S lies on a 4-fold site of N, with 4 B at 1.76 to 2.12 Å. Those two atoms are 2.64 Å apart. Of the host's other atoms, these have drawn together: B–B from 2.55 to 1.63 Å. Of the host's other atoms, these have drawn apart: B–N from 1.56 to 2.22 Å.", "energy_eV": {"HSE06": -364.987}, "of_which_Kumagai_Oba_correction_eV": 0.717}], "search": {"charges_tried": [-2, -1, 0, 1, 2, 3, 4], "r2SCAN_relaxations_in_the_small_cell": 360, "r2SCAN_relaxations_in_the_main_cell": 27, "HSE06_relaxations": 17}, "host_crystal": {"lattice": "relaxed in r²SCAN", "primitive_cell_Å": ["1.8048 -1.8048 0.0000", "-1.8048 0.0000 -1.8048", "1.8048 1.8048 0.0000"], "atoms_Å": ["B 0.0000 0.0000 0.0000", "N 0.9024 -0.9024 -0.9024"], "static_permittivity_in_r2SCAN_xx_yy_zz": [6.9, 6.9, 6.9], "supercells": {"small": {"atoms": 96, "nearest_image_Å": 8.8}, "main": {"atoms": 216, "nearest_image_Å": 10.8, "matrix": [[-3, 0, 3], [-3, 0, -3], [-3, -6, -3]], "k_point": [0.23, -0.23, -0.25]}, "large": {"atoms": 512, "nearest_image_Å": 14.4}}}, "run_times": ["search of many r²SCAN relaxations, four at a time, in the small cell, 11 runs (96 atoms): 377 to 694 s each on 16 vCPUs (AMD EPYC).", "r²SCAN relaxation, in the main cell, 29 runs: 24 to 189 s each on 8 vCPUs (AMD EPYC, Intel Xeon).", "HSE06 band edges, in the primitive cell (2 atoms): 5 s on 32 vCPUs (AMD EPYC).", "r²SCAN band edges, in the primitive cell, 2 runs (2 atoms): 6 to 28 s each on 32 vCPUs (AMD EPYC).", "HSE06 relaxation, in the main cell, 18 runs: 4 to 14 s each on one H100.", "r²SCAN relaxation, in the large cell, 4 runs: 4 to 7 s each on one H100.", "PBE0 relaxation, in the main cell, 4 runs: 4 to 9 s each on one H100.", "PBE0 band edges, in the primitive cell (2 atoms): 5 s on 32 vCPUs (AMD EPYC)."]}